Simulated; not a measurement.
{"film": "amorphous In–Ga–Zn oxide (In:Ga:Zn = 4:1:1)", "defect": "one H in an oxygen vacancy", "method": "Plane-wave PAW DFT in VASP 6.6.1, with the potentials In_d, Ga_d_GW, Zn, O and H, at 450 eV, in a periodic amorphous cell of about 72 metal atoms, made self-consistent at the one k-point (¼, ¼, ¼). Each run begins with a rough one in PBEsol, which in a charged cell gives a BRMIX warning, as it starts from neutral atoms. Every run is a single point at a structure that r²SCAN relaxed in our DFT code, in a cell that a learned potential had quenched. A defect's structure is a minimum from a search about one site. It needn't be the lowest there, nor its charge the stable one. The cell has one defect for about 100 O, and a uniform background cancels any charge. Its O are matched to the perfect film's by the least movement, which also names any vacant site, and a distance from the defect is from the nearest of that site and its H. r²SCAN and LAK are meta-GGAs, and HSE06 is a screened hybrid. A shift is a core electron's binding energy, as XPS sees it, less its element's mean in the perfect cell. An initial-state shift has no hole, and is that of the depth of r²SCAN's 1s level, for the metals too. A shift with the hole comes from the cost in total energy of taking an electron from one atom's O 1s, In 3d, Ga 2p or Zn 2p shell and out of the cell, while the valence electrons relax, without spin, and the atoms and the other core electrons are held. That cost less the 1s level's depth is set against its mean over eight O, or two atoms of that metal, drawn at random from the perfect cell, and the difference is added to the initial-state shift. A defect's cell is aligned with the perfect one on the levels of the half of the atoms that lie furthest from the defect. The atoms described are any hydroxyl's O, the nearest metal to any H on metal and, where electrons are trapped, the nearby metal or pair of metals whose spheres gain most s electrons in r²SCAN. Beside an H, those must also match the metals that hold the electrons in our DFT code. If that leaves no O or no metal, the most changed one is added, which is that within 4 Å whose 1s level the defect moves most, up or down. In, Ga and Zn count as bonded to O within 2.65, 2.35 and 2.5 Å, and to H within 2.45, 2.2 and 2.25, and H to O within 1.3.", "film's_making": "The film is modelled by 7 cubic, periodic and stoichiometric cells of 174 atoms, with no surface and no hydrogen of their own. A learned potential cooled each from a melt, at 10 K/ps from 1,900 to 700 K, at no pressure. 1 more of this film's cells was dropped for beginning to crystallise. r²SCAN relaxed the cells to zero pressure, though a cube keeps a shear stress of about 1 GPa, and aged them: it put a vacancy (neutral, and +2) or a proton at each O, or a hydride beside each metal atom, relaxed, undid that and relaxed again, and kept any form that was over 0.04 eV lower with no O–O or metal–metal bond. A wider search can still find lower ones. A sputtered or ALD film isn't made so, and its structure may differ.", "known_errors": "An initial-state shift can have the wrong sign beside a defect: in our first 450 or so defects, r²SCAN's hole added 0.4 to 1.0 eV at a hydroxyl, and took 0.3 to 1.0 eV from a metal with trapped electrons, 0.2 ± 0.1 from a hydride's metal and 0.1 ± 0.2 from an O beside a vacancy. Beside a charged defect that was alone, with no free carriers, the shifts would be roughly 0.2 eV higher for each positive charge and lower for each negative one, which can be 100% of them, and that isn't added. The few drawn atoms leave the zero of the shifts with a hole unsure by about 0.04 eV, or 8% of a shift of 0.5 eV. In five defects' cells, a cutoff of 600 eV or four k-points moved r²SCAN's shifts by at most 0.01 eV, or 2% of their mean size. Between gases, such shifts were within about 5% of those of PySCF with all electrons, though each metal had only two or three gases. No larger cell was tried, and no second code has repeated a film.", "lab_check": "Against hydroxyls' measured O 1s shifts in eight crystalline hydroxides and oxyhydroxides, r²SCAN's were 14% (0.16 eV) off on average, mostly too small, which passes our bar of 25%. LAK's and HSE06's were 12% off. In amorphous InGaZnO₄, ZnGa₂O₄ and ZnAl₂O₄, seven separations of O 1s from a metal's line, less the same in that metal's own oxide, were 92% (0.23 eV) off in r²SCAN, which misses that bar, though the sources themselves scatter by 0.1 to 0.3 eV. The shifts of metal–metal bonds in GaSe and InSe had the right sign and were 33% too small, but are too few for a test. No shift at a vacancy or a hydride was checked.", "series": "XPS shifts: single H atoms in oxygen vacancies in amorphous In–Ga–Zn oxide (In:Ga:Zn = 4:1:1)", "cell": {"name": "cell 6, site 173, from a later search", "atoms_with_no_defect": "In48 Ga12 Zn12 O102", "side_Å": 13.17, "film's_density_g/cm³": 6.37}, "charge": "−1", "hydrogen_is": "H on metal", "metals_about_the_vacant_site_in_the_perfect_film": "In2GaZn", "atoms_within_4_Å_of_the_defect_or_described_below,_by_their_numbers_in_this_cell,_xyz_in_Å": "the vacant site: -0.81 -1.21 -0.33; H 173: 0.00 0.00 0.00; Zn 70: 0.94 -0.83 1.11; In 29: -1.64 -2.53 0.39; Ga 51: -0.66 -1.87 -2.04; In 42: -0.96 1.10 -1.17; O 114: -0.14 -0.18 -2.55; O 152: 1.46 0.79 2.01; O 129: -0.60 2.64 0.16; O 166: -0.52 -1.53 2.40; Zn 62: 1.25 2.40 1.01; O 96: -3.06 0.66 -1.28; O 104: 1.80 -2.55 0.78; O 99: -2.46 0.87 1.79; O 100: -2.33 -1.88 -3.03; O 79: 0.80 -2.88 -2.60; O 128: -3.77 -1.64 1.01; Ga 56: -1.64 2.47 1.67; O 126: -0.65 -4.29 1.31; O 97: -2.64 -4.22 -0.58; O 130: 3.12 -0.84 -1.53; O 163: 2.70 2.32 -0.59; Zn 60: -1.73 -0.22 3.26; In 5: -4.20 0.49 0.62", "about_this_form": ["A wider search in r²SCAN has since found a lower form at this site and charge.", "Its H is bonded as at charge +1, and metals nearby trap the two further electrons. Except in Ga-rich films with no In, such forms nearly always lie over their site's form at +1 in HSE06, even with the Fermi level at the conduction edge."], "atoms": [{"line": "O 1s of atom 100", "is": "the most changed O within 4 Å", "neighbours_(and_how_many_O_each_metal_has)": "Ga at 1.94 Å (3 O), In at 2.05 Å (4 O), In at 2.30 Å (6 O), In at 2.33 Å (6 O)", "from_the_defect_Å": 3.17, "in_the_perfect_film": "Ga at 1.89 Å (4 O), In at 2.06 Å (5 O), In at 2.37 Å (6 O), In at 2.40 Å (6 O)", "moved_from_there_Å": 0.18, "initial-state_shift_in_r²SCAN_eV": 0.35, "of_which_the_change_from_the_perfect_film_eV": 0.17, "shift_with_the_hole_eV": {"r²SCAN": 0.2, "LAK": 0.17, "HSE06": 0.23}}, {"line": "Zn 2p of atom 70", "is": "the nearest metal to an H on metal", "neighbours": "O at 1.93, 1.95 and 2.07 Å; H at 1.68 Å; nearest metal Ga at 3.03 Å", "from_the_defect_Å": 1.68, "in_the_perfect_film": "O at 1.91, 1.94, 2.08 and 2.10 Å; nearest metal In at 3.11 Å", "moved_from_there_Å": 0.26, "initial-state_shift_in_r²SCAN_eV": 0.14, "of_which_the_change_from_the_perfect_film_eV": 0.34, "shift_with_the_hole_eV": {"r²SCAN": -0.31, "LAK": -0.4, "HSE06": -0.35}}, {"line": "In 3d of atom 29", "is": "a metal with a share of the trapped electrons", "neighbours": "O at 2.19, 2.22, 2.38 and 2.50 Å; nearest metal Ga at 2.70 Å", "from_the_defect_Å": 1.72, "in_the_perfect_film": "O at 2.10, 2.17, 2.22, 2.23, 2.26 and 2.44 Å; nearest metal Ga at 3.09 Å", "moved_from_there_Å": 0.6, "s_electrons_gained_in_r²SCAN": 0.19, "initial-state_shift_in_r²SCAN_eV": 0.73, "of_which_the_change_from_the_perfect_film_eV": 0.3, "shift_with_the_hole_eV": {"r²SCAN": 0.24, "LAK": 0.27, "HSE06": 0.23}}, {"line": "Ga 2p of atom 51", "is": "a metal with a share of the trapped electrons", "neighbours": "O at 1.85, 1.86 and 1.94 Å; nearest metal In at 2.70 Å", "from_the_defect_Å": 1.84, "in_the_perfect_film": "O at 1.82, 1.86, 1.89 and 1.89 Å; nearest metal In at 2.91 Å", "moved_from_there_Å": 0.22, "s_electrons_gained_in_r²SCAN": 0.08, "initial-state_shift_in_r²SCAN_eV": 0.25, "of_which_the_change_from_the_perfect_film_eV": 0.21, "shift_with_the_hole_eV": {"r²SCAN": -0.28, "LAK": -0.34, "HSE06": -0.3}}], "other_atoms_within_4_Å": {"columns": "the atom (and its neighbours), its distance from the defect in Å, its initial-state shift in r²SCAN, and the change in that from the perfect film, in eV", "rows": ["In 42 (4 O and 1 H, was 5 O) 1.87 0.28 -0.08", "O 114 (In2Ga) 2.54 -0.10 0.07", "O 152 (InZn2) 2.61 -0.84 -0.10", "O 129 (InGaZn) 2.71 0.19 -0.10", "O 166 (InGaZn2) 2.76 0.17 -0.09", "Zn 62 (4 O) 2.89 -0.22 0.10", "O 96 (In3, was In4) 3.08 0.32 -0.06", "O 104 (InZn2) 3.13 -0.55 0.09", "O 99 (InGaZn) 3.16 0.17 0.07", "O 79 (InGa2) 3.24 0.16 -0.09", "O 128 (In3Ga) 3.28 0.67 0.13", "Ga 56 (4 O) 3.40 -0.06 0.03", "O 126 (In2GaZn) 3.49 0.27 0.10", "O 97 (In3) 3.53 -0.22 -0.08", "O 130 (In2Ga) 3.57 -0.26 0.01", "O 163 (InGaZn2) 3.61 0.01 0.09", "Zn 60 (4 O) 3.70 0.25 -0.04", "In 5 (6 O) 3.91 0.08 0.02"]}, "initial-state_shifts_in_r²SCAN_of_the_cell's_101_O": {"mean_change_from_the_perfect_film_of_the_14_within_4_Å_eV": 0.01, "greatest_eV": {"here": 0.7, "at_the_same_sites_in_the_perfect_film": 0.69}, "number_over_+0.8_eV": {"here": 0, "at_the_same_sites_in_the_perfect_film": 0}}, "rough_addition_to_the_shifts_beside_the_defect_if_it_were_alone,_with_no_background_or_free_carriers,_as_a_point_charge_in_the_film's_calculated_static_permittivity_eV": -0.18, "mean_seconds_for_one_hole_on_16_vCPUs,_with_the_last_two_starting_from_r²SCAN's_orbitals": {"the start in PBEsol": 278, "r²SCAN": 475, "LAK": 698, "HSE06": 2977}, "run_times": ["r²SCAN ground state, with core levels and field gradients, in VASP, 2 runs (174 atoms): 713 to 996 s each on 16 vCPUs (AMD EPYC).", "single points with a core hole in r²SCAN, then LAK, then HSE06, in VASP, 4 runs (174 atoms): 3,716 to 5,144 s each on 16 vCPUs (AMD EPYC, Intel Xeon).", "LAK ground state, with core levels and field gradients, in VASP (174 atoms): 674 s on 16 vCPUs (Intel Xeon).", "HSE06 ground state, with core levels and field gradients, in VASP (174 atoms): 3,105 s on 16 vCPUs (AMD EPYC)."]}